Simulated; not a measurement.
{"formula": "Ba2SrO3", "space_group": "Immm", "property": "point defect", "of": {"defect": "Cr on Sr's site"}, "method": {"name": "HSE06 supercell at one k-point, with the atoms held where r²SCAN left them after a search in PBEsol, and corrected for its size", "program": "VASP 6.6.1, with our DFT code for the band gap and the permittivities, and pydefect 0.10.1 for the correction", "known_error": "Twelve levels of V to Ni in five semiconductors, none an oxide or halide, lay 0.2 eV too near the valence band on average and up to 0.75."}, "notes": ["Charges from +4 to −2 were calculated, in a supercell of 54 atoms whose images lie 11.4 Å apart. There, at one mean-value k-point, away from Γ, VASP relaxed 44 defect structures with PBEsol, and then, with r²SCAN, the best at each charge that the defect held. A relaxation stops, often at its first step in the second functional, once it is predicted to gain under 4 meV more in the first or 8 meV in the second, and that gain is counted. One that runs out of steps may have up to 50 meV left. The size correction (after Kumagai and Oba) uses a static permittivity of 35 to 44 by axis.", "Only the nearest neighbours are listed, so longer bonds may be left out.", "The remaining notes are on the crystal's structure and ground state.", "The gap in r²SCAN is typically 20 to 30% too narrow, by our tests."], "caution": "Some of these results are doubtful; see the notes after them.", "structure": {"cell": {"a": 3.813, "b": 5.417, "c": 11.556}, "sites": [["Ba", "4i", 0, 0, 0.3346], ["Sr", "2a", 0, 0, 0], ["O", "2d", 0.5, 0, 0.5], ["O", "4j", 0.5, 0, 0.154]], "relaxed_in": "r²SCAN", "starting_structure": "a calculated one from the Alexandria database"}, "values": {"host_band_gap_eV": 3.54, "stable_charges": [3, 2, 1, 0, -1], "transition_levels": [{"charges": "+3/+2", "above_valence_band_eV": 0.91, "below_conduction_band_eV": 2.64}, {"charges": "+2/+1", "above_valence_band_eV": 2.0, "below_conduction_band_eV": 1.54}, {"charges": "+1/0", "above_valence_band_eV": 2.66, "below_conduction_band_eV": 0.88}, {"charges": "0/-1", "above_valence_band_eV": 3.38, "below_conduction_band_eV": 0.17}]}, "ground_state": {"method": "r²SCAN", "program": "our DFT code", "energy_above_hull_meV_per_atom": 21, "magnetic_order": "none"}, "notes_on_the_results": {"notes": ["VASP then ran HSE06 on seven of the defect's structures and on the perfect cell, with the atoms held. Those are the states that were stable in r²SCAN or might become so, with any other spin that lay lowest in PBEsol but that neither of the two could hold, and the hybrid hasn't tested any other charge. The valence-band top is the perfect cell's highest level, moved by r²SCAN's step from its k-point to the true top, and the gap of 3.5 eV is HSE06's by our DFT code.", "As the Fermi level rises through the gap, the defect's charge goes from +3 to +2, then +1, then 0, then −1. (+3/+2) lies 0.91 eV above the valence-band top and 2.64 eV below the conduction-band bottom. (+2/+1) lies 2.00 eV above the valence-band top and 1.54 eV below the conduction-band bottom. (+1/0) lies 2.66 eV above the valence-band top and 0.88 eV below the conduction-band bottom. (0/−1) lies 3.38 eV above the valence-band top and 0.17 eV below the conduction-band bottom.", "Counting from the valence-band top, the study from r²SCAN's energies, in the same gap, has (+4/+3) at 0.25 eV; (+3/+2) at 1.32 eV; (+2/+1) at 2.36 eV; (+1/0) at 2.87 eV; (0/−1) at 3.25 eV.", "At a charge of +3, with one unpaired electron and 88% of the atoms' spin on one Cr, it has 4 O at 1.70 to 1.74 Å, where Sr had 6 O at 2.61 to 2.71 Å (of which 2 O are now 3.56 to 3.60 Å away), and lies 0.7 Å off the site, and 2 O atoms have moved 1.0 to 1.1 Å towards the defect's site. At a charge of +2, with two unpaired electrons and 97% of the atoms' spin on one Cr, it has 4 O at 1.81 Å, where Sr had 6 O at 2.61 to 2.71 Å (of which 2 O are now 3.57 to 3.62 Å away), and lies 0.7 Å off the site, and 2 O atoms have moved 0.9 to 1.0 Å towards the defect's site. At a charge of +1, with three unpaired electrons and 98% of the atoms' spin on one Cr, it has 3 O at 1.82 Å, where Sr had 6 O at 2.61 to 2.71 Å (of which 3 O are now 3.42 to 3.45 Å away), and lies 0.7 Å off the site. At a charge of 0, with four unpaired electrons and 97% of the atoms' spin on one Cr, it has 3 O at 1.96 Å, where Sr had 6 O at 2.61 to 2.71 Å (of which 3 O are now 3.57 to 3.68 Å away), and lies 0.9 Å off the site. At a charge of −1, with five unpaired electrons and 94% of the atoms' spin on one Cr, it has 3 O at 2.13 Å, where Sr had 6 O at 2.61 to 2.71 Å (of which 3 O are now 3.60 to 3.77 Å away), and lies 1.0 Å off the site.", "In HSE06 some of the charge is in a band at a charge of −2, so that state is left out.", "At a charge of +2 and 0 at least one starting structure didn't settle, or rearranged the whole cell, and is left out. Where Cr has a partly filled d or f shell, its levels are less sure, since its structures and spins come from semilocal functionals, and a hybrid too can misplace such a shell.", "HSE06 often makes so wide a gap too narrow, by a few tenths of an eV or, in the widest, by over 2 eV, so levels may lie further from one edge or both than is given, and one just inside the true gap may be missed.", "Another form of this crystal is 2 meV per atom lower, so this one may be unstable to a distortion that this supercell can't hold."]}, "run_times": {"this_property": ["Our DFT code, r²SCAN single point (6 atoms, 72 k-points): 7 s on 4 vCPUs (AMD EPYC).", "Our DFT code, HSE06 single point (6 atoms, 72 k-points): 13 s on 16 vCPUs (AMD EPYC).", "Our DFT code, r²SCAN single point with band energies (6 atoms, 144 k-points, bands at 4 k-points): 7 s on 4 vCPUs (AMD EPYC).", "Our DFT code, r²SCAN DFPT Γ-point phonons, permittivity and Born charges with their ground state (6 atoms, 128 k-points, further k-points of its own for the field's response): 13 s on 16 vCPUs (AMD EPYC).", "pydefect, finite-size charge corrections, 45 runs: 2 to 3 s each on 4 vCPUs, summing to 1.7 min.", "Its runs, timed or not, include those on the perfect crystal, and the semilocal search for the defect's structures."]}}